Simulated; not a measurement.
{"formula": "ScV3O9", "space_group": "C2/c", "property": "Seebeck coefficient against doping and temperature", "of": {"carriers": "electrons"}, "method": {"name": "Boltzmann equation at a constant relaxation time, on HSE06's bands with spin–orbit coupling, as our own script fitted them to its levels and r²SCAN's", "program": "The DFT code and BoltzTraP2 26.3.1", "known_error": "In our only tests with gaps over 1 eV in r²SCAN, on three oxides and TiCoSb, whose gaps reach 2.2 eV, it fell short of all 14 measured coefficients, typically by a third. Our checks add no k-points between the lines that a note describes, so a value can occasionally be off by several times what they show, above all where many bands cross near an edge, as in a supercell."}, "notes": ["Each mass is that of one parabolic band with as many electrons and the same conductivity or Seebeck coefficient.", "The values without an axis are for grains of all orientations side by side. In so low a symmetry the axes are the conductivity's principal ones, which are found anew at each doping and temperature.", "While one sign of carrier conducts, the coefficient depends on how the relaxation time changes with energy, and not on its length. The second set of values has scattering in proportion to the density of states, which in doped crystals missed measurements by more, nearly always falling short, and sometimes had the wrong sign.", "The highest power factor is sought among the dopings of 10¹⁷ to 10²¹ per cm³ that give the coefficient the carriers' own sign, and leave the Fermi level within 0.5 eV of the gap.", "Doping only moves the Fermi level in the static crystal's bands, which is crude at 10²¹ per cm³. Phonon drag and polarons are left out, and whether the crystal can be so doped or so heated isn't calculated.", "The remaining notes are on the crystal's structure and ground state.", "In our tests on thirteen oxides of pentavalent V, the gap in r²SCAN was from 13% narrower than the measured one to 30% wider, and more often wider."], "structure": {"cell": {"a": 14.39, "b": 7.134, "c": 10.293, "beta": 125.99}, "sites": [["Sc", "4c", 0.25, 0.25, 0], ["V", "4e", 0, 0.4683, 0.25], ["V", "8f", 0.1172, 0.1023, 0.1774], ["O", "4a", 0, 0, 0], ["O", "8f", 0.0698, 0.3236, 0.1935], ["O", "8f", 0.0976, 0.3986, 0.9019], ["O", "8f", 0.1575, 0.0309, 0.8341], ["O", "8f", 0.2251, 0.1281, 0.1627]], "relaxed_in": "r²SCAN", "starting_structure": "a calculated one from the Alexandria database"}, "values": {"net_doping_per_cm3": [1e+18, 1e+19, 1e+20, 1e+21], "seebeck_coefficient_microvolt_per_K": {"300 K": [-560, -363, -179, -59], "600 K": [-669, -471, -277, -112], "900 K": [-732, -533, -337, -154]}, "seebeck_coefficient_with_scattering_by_density_of_states_microvolt_per_K": {"300 K": [-498, -301, -117, 25], "600 K": [-594, -396, -201, -27], "900 K": [-657, -459, -262, -78]}, "seebeck_coefficient_by_axis_microvolt_per_K": {"best conducting": {"300 K": [-558, -361, -177, -71], "600 K": [-661, -463, -289, -120], "900 K": [-739, -540, -344, -158]}, "second": {"300 K": [-568, -371, -189, -53], "600 K": [-680, -482, -269, -99], "900 K": [-718, -520, -324, -138]}, "third": {"300 K": [-548, -351, -164, -34], "600 K": [-658, -460, -268, -121], "900 K": [-745, -547, -352, -186]}}, "conductivity_over_relaxation_time_1e18_per_ohm_m_s": {"300 K": [0.015, 0.15, 1.4, 8.2], "600 K": [0.0094, 0.094, 0.89, 6.0], "900 K": [0.006, 0.06, 0.58, 4.5]}, "conductivity_over_relaxation_time_by_axis_1e18_per_ohm_m_s": {"best conducting": {"300 K": [0.02, 0.2, 1.8, 11], "600 K": [0.012, 0.12, 1.1, 8.2], "900 K": [0.0079, 0.079, 0.77, 6.2]}, "second": {"300 K": [0.018, 0.18, 1.7, 10], "600 K": [0.012, 0.12, 1.1, 7.2], "900 K": [0.0073, 0.073, 0.7, 5.2]}, "third": {"300 K": [0.0082, 0.081, 0.73, 3.1], "600 K": [0.0045, 0.045, 0.42, 2.5], "900 K": [0.0029, 0.029, 0.28, 2.2]}}, "fermi_level_above_the_conduction_band_bottom_eV": {"300 K": [-0.1, -0.04, 0.03, 0.14], "600 K": [-0.28, -0.16, -0.04, 0.11], "900 K": [-0.5, -0.32, -0.14, 0.06]}, "conductivity_mass_in_electron_masses": {"300 K": [1.8, 1.9, 2.0, 3.4], "600 K": [3.0, 3.0, 3.2, 4.7], "900 K": [4.7, 4.7, 4.8, 6.2]}, "seebeck_mass_in_electron_masses": {"300 K": [1.7, 1.7, 1.7, 2.0], "600 K": [1.9, 1.9, 2.0, 2.1], "900 K": [2.1, 2.1, 2.1, 2.1]}, "highest_power_factor_over_relaxation_time_1e10_W_per_m_K2_s": {"300 K": 4.7, "600 K": 9.0, "900 K": 11}, "doping_at_that_power_factor_per_cm3": {"300 K": 2e+20, "600 K": 4e+20, "900 K": 7e+20}, "seebeck_coefficient_at_that_power_factor_microvolt_per_K": {"300 K": -146, "600 K": -172, "900 K": -183}, "gap_of_these_bands_eV": 4.11}, "ground_state": {"method": "r²SCAN", "program": "dft", "energy_above_hull_meV_per_atom": 0, "magnetic_order": "none"}, "notes_on_the_results": {"notes": ["The bands are r²SCAN's, corrected by a fit to HSE06's own levels at 36 k-points. Near the edges the fit misses a point that is left out of it by about 4 meV, on average.", "The bands have a gap of 4.11 eV, against a gap of 2.98 eV in r²SCAN with spin–orbit coupling.", "Within 0.3 eV of their bottom, the conduction bands have minima at Γ (one valley), at Γ (one valley, 0.19 eV higher) and at Γ (one valley, 0.27 eV higher).", "The sums count the calculated bands' states within 1.2 eV of the band edges, with BoltzTraP2's limit on the Fermi function's argument (fd._FD_XMAX) set to 60. For the second set, our script finds the mean squared velocity at each energy in bins of 0.005 meV, on up to eight randomly shifted k-meshes.", "BoltzTraP2 interpolated the bands from 424 k-points that symmetry leaves distinct, and misses further points near the edges by about 1 meV. The crystal's lattice planes lie up to 8.3 Å apart, so each k-point near a band edge was put on a line of 16 across the zone, at right angles to those planes. As a check, the sums were repeated with lines of half as many, and with a Fourier series that is smoother from one line to the next, each time with other random shifts. That changes the given tables of Seebeck coefficients and conductivities by 5% or less, with a coefficient's size taken as at least 86 μV/K and at most 500."]}, "run_times": {"this_property": ["r²SCAN+SOC single point with band energies, 5 runs (26 atoms, 24 k-points): from 16 s (bands at 6 k-points) to 46 s (bands at 45 k-points) on 16 vCPUs (AMD EPYC), summing to 3.0 min.", "Gaussian-process model of a hybrid's correction to the bands, 3 runs: 2 s each on 4 vCPUs (AMD EPYC), summing to 6 s.", "HSE06+SOC single point with band energies, 5 runs (26 atoms, 12 k-points, bands at 6 k-points, light settings): 75 to 99 s each on 32 vCPUs (AMD EPYC), summing to 7.2 min.", "r²SCAN+SOC single point with band energies, 5 runs (26 atoms, 24 k-points): from 85 s (bands at 62 k-points) to 4.4 min (bands at 61 k-points) on 16 vCPUs (Intel Xeon), summing to 14 min.", "BoltzTraP2, band interpolation and Boltzmann transport, 3 runs (26 atoms, 25 bands): from 22 s to 26 s (both of those: 424 irreducible k-points) on 4 vCPUs (Intel Xeon), summing to 72 s.", "BoltzTraP2, band interpolation and search for valleys (26 atoms, 25 bands, 124 irreducible k-points): 3 s on 4 vCPUs (Intel Xeon).", "Together these used 8.5 vCPU-hours."]}}